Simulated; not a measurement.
{"series": "surface segregation, as the dopant changes (crystal: Ge; face: (110); cover: H)", "what_changes": "the dopant", "about": "These values are gathered from the members' own records, and the series may have further members that aren't given here. A pair of members is compared in the methods that have both. The methods disagree on it if two put it in opposite orders, each by more than any stated margin, and it's otherwise too close to tell if one is within that margin. Signs are counted likewise. A percentage is null where the mean size is within the margin. Agreement between methods doesn't show that they're right.", "quantities": [{"quantity": "the segregation energy from a deep layer to the lowest site in the outermost layer of the atoms that it replaces, with any cover left in place, in eV", "methods_and_checks": ["Plane-wave PAW DFT on slabs in the DFT code, with no zero-point terms. The structures were relaxed with r²SCAN+rVV10, and any other method is a single point on those. This sort of step missed our check against measurements. Against 6 measured segregation enthalpies on Si(001) and Ge(001), r²SCAN+rVV10 was off by 0.29 eV on average (53% of their mean size), and too low in 4. On the same structures the error was 0.30 eV (53%) in HSE06-D3(BJ), 0.26 eV (47%) in rev-vdW-DF2, 0.28 eV (51%) in RPBE. Of 9 differences over 0.3 eV between those cases, r²SCAN+rVV10 had the right sign in 8, and was off by 0.39 eV (72%) on average. The references are all one laboratory's, from growth that may not have reached equilibrium, and no compound was checked. RPBE has no dispersion term, so can put a state that dispersion binds, as it does a large adsorbed molecule, far too high. The methods' agreement is therefore also counted without it. "], "members": [{"member": "Al", "r²SCAN+rVV10": 0.16, "HSE06-D3(BJ)": 0.2, "rev-vdW-DF2": 0.08, "RPBE": 0.12}, {"member": "As", "r²SCAN+rVV10": 0.23, "HSE06-D3(BJ)": 0.21, "rev-vdW-DF2": 0.3, "RPBE": 0.34}, {"member": "B", "r²SCAN+rVV10": -0.42, "HSE06-D3(BJ)": -0.44, "rev-vdW-DF2": -0.41, "RPBE": -0.44}, {"member": "Bi", "note": "On a finer k-mesh, r²SCAN+rVV10 gives -0.16 eV.", "r²SCAN+rVV10": -0.24, "HSE06-D3(BJ)": -0.12, "rev-vdW-DF2": -0.22, "RPBE": -0.31}, {"member": "C", "r²SCAN+rVV10": -1.57, "HSE06-D3(BJ)": -1.7, "rev-vdW-DF2": -1.41, "RPBE": -1.5, "ωB97M-V": -1.63}, {"member": "Ga", "r²SCAN+rVV10": 0.28, "HSE06-D3(BJ)": 0.32, "rev-vdW-DF2": 0.21, "RPBE": 0.2}, {"member": "In", "r²SCAN+rVV10": 0.12, "HSE06-D3(BJ)": 0.18, "rev-vdW-DF2": 0.03, "RPBE": 0.01}, {"member": "N", "note": "The program warned of one of its states in HSE06-D3(BJ).", "r²SCAN+rVV10": -1.54, "HSE06-D3(BJ)": -1.73, "rev-vdW-DF2": -1.29, "RPBE": -1.32}, {"member": "P", "note": "The program warned of one of its states in HSE06-D3(BJ).", "r²SCAN+rVV10": -0.06, "HSE06-D3(BJ)": -0.12, "rev-vdW-DF2": 0.06, "RPBE": 0.09}, {"member": "Pb", "r²SCAN+rVV10": 0.13, "HSE06-D3(BJ)": 0.18, "rev-vdW-DF2": 0.08, "RPBE": 0.08, "ωB97M-V": 0.14}, {"member": "S", "note": "Its own record lists a doubt.", "r²SCAN+rVV10": -0.94, "HSE06-D3(BJ)": -1.15, "rev-vdW-DF2": -0.86, "RPBE": -0.99}, {"member": "Sb", "note": "On a finer k-mesh, r²SCAN+rVV10 gives -0.01 eV. The program warned of one of its states in HSE06-D3(BJ).", "r²SCAN+rVV10": -0.12, "HSE06-D3(BJ)": -0.1, "rev-vdW-DF2": 0.07, "RPBE": 0.05}, {"member": "Se", "note": "Its own record lists a doubt.", "r²SCAN+rVV10": -0.76, "HSE06-D3(BJ)": -0.91, "rev-vdW-DF2": -0.71, "RPBE": -0.82}, {"member": "Si", "r²SCAN+rVV10": -0.16, "HSE06-D3(BJ)": -0.15, "rev-vdW-DF2": -0.16, "RPBE": -0.15, "ωB97M-V": -0.15}, {"member": "Sn", "r²SCAN+rVV10": 0.04, "HSE06-D3(BJ)": 0.07, "rev-vdW-DF2": 0.01, "RPBE": 0.01, "ωB97M-V": 0.05}, {"member": "Te", "note": "Its own record lists a doubt.", "r²SCAN+rVV10": -1.3, "HSE06-D3(BJ)": -1.36, "rev-vdW-DF2": -1.14, "RPBE": -1.24}], "agreement": {"margin": 0.03, "all methods but RPBE": {"on_each_member's_sign": {"agree": 12, "disagree": 2, "too_close_to_tell": 2}, "on_each_pair's_order": {"agree": 98, "disagree": 4, "too_close_to_tell": 18}}, "all methods": {"on_each_member's_sign": {"agree": 12, "disagree": 2, "too_close_to_tell": 2}, "on_each_pair's_order": {"agree": 98, "disagree": 5, "too_close_to_tell": 17}}, "HSE06-D3(BJ) against r²SCAN+rVV10": {"on_each_member's_sign": {"agree": 16, "disagree": 0}, "on_each_pair's_order": {"agree": 108, "disagree": 0, "too_close_to_tell": 12}, "mean_difference": -0.0294, "mean_absolute_difference_as_percent_of_the_mean_size": 15.0, "mean_absolute_difference_in_changes_between_members_as_percent_of_their_mean_size": 15.5}, "rev-vdW-DF2 against r²SCAN+rVV10": {"on_each_member's_sign": {"agree": 12, "disagree": 2, "too_close_to_tell": 2}, "on_each_pair's_order": {"agree": 106, "disagree": 4, "too_close_to_tell": 10}, "mean_difference": 0.0494, "mean_absolute_difference_as_percent_of_the_mean_size": 17.7, "mean_absolute_difference_in_changes_between_members_as_percent_of_their_mean_size": 17.2}, "ωB97M-V against r²SCAN+rVV10": {"on_each_member's_sign": {"agree": 4, "disagree": 0}, "on_each_pair's_order": {"agree": 6, "disagree": 0}, "mean_difference": -0.0075, "mean_absolute_difference_as_percent_of_the_mean_size": 4.7, "mean_absolute_difference_in_changes_between_members_as_percent_of_their_mean_size": 4.0}, "RPBE against r²SCAN+rVV10": {"on_each_member's_sign": {"agree": 12, "disagree": 2, "too_close_to_tell": 2}, "on_each_pair's_order": {"agree": 108, "disagree": 5, "too_close_to_tell": 7}, "mean_difference": 0.0175, "mean_absolute_difference_as_percent_of_the_mean_size": 16.1, "mean_absolute_difference_in_changes_between_members_as_percent_of_their_mean_size": 16.0}}}, {"quantity": "the segregation energy from a deep layer to the lowest site in the second outermost layer of the atoms that it replaces, with any cover left in place, in eV", "methods_and_checks": ["Plane-wave PAW DFT on slabs in the DFT code, with no zero-point terms. The structures were relaxed with r²SCAN+rVV10, and any other method is a single point on those. This sort of step missed our check against measurements. Against 6 measured segregation enthalpies on Si(001) and Ge(001), r²SCAN+rVV10 was off by 0.29 eV on average (53% of their mean size), and too low in 4. On the same structures the error was 0.30 eV (53%) in HSE06-D3(BJ), 0.26 eV (47%) in rev-vdW-DF2, 0.28 eV (51%) in RPBE. Of 9 differences over 0.3 eV between those cases, r²SCAN+rVV10 had the right sign in 8, and was off by 0.39 eV (72%) on average. The references are all one laboratory's, from growth that may not have reached equilibrium, and no compound was checked. RPBE has no dispersion term, so can put a state that dispersion binds, as it does a large adsorbed molecule, far too high. The methods' agreement is therefore also counted without it. "], "members": [{"member": "Al", "r²SCAN+rVV10": 0.06, "HSE06-D3(BJ)": 0.07, "rev-vdW-DF2": 0.06, "RPBE": 0.06}, {"member": "As", "r²SCAN+rVV10": 0.09, "HSE06-D3(BJ)": 0.08, "rev-vdW-DF2": 0.09, "RPBE": 0.1}, {"member": "B", "r²SCAN+rVV10": -0.05, "HSE06-D3(BJ)": -0.06, "rev-vdW-DF2": -0.04, "RPBE": -0.03}, {"member": "Bi", "note": "On a finer k-mesh, r²SCAN+rVV10 gives -0.09 eV.", "r²SCAN+rVV10": -0.16, "HSE06-D3(BJ)": -0.1, "rev-vdW-DF2": -0.11, "RPBE": -0.18}, {"member": "C", "r²SCAN+rVV10": -0.42, "HSE06-D3(BJ)": -0.46, "rev-vdW-DF2": -0.36, "RPBE": -0.34, "ωB97M-V": -0.46}, {"member": "Ga", "r²SCAN+rVV10": 0.09, "HSE06-D3(BJ)": 0.1, "rev-vdW-DF2": 0.08, "RPBE": 0.08}, {"member": "In", "r²SCAN+rVV10": -0.04, "HSE06-D3(BJ)": -0.01, "rev-vdW-DF2": -0.05, "RPBE": -0.05}, {"member": "N", "note": "The program warned of one of its states in HSE06-D3(BJ).", "r²SCAN+rVV10": -0.41, "HSE06-D3(BJ)": -0.47, "rev-vdW-DF2": -0.3, "RPBE": -0.25}, {"member": "P", "note": "The program warned of one of its states in HSE06-D3(BJ).", "r²SCAN+rVV10": 0.01, "HSE06-D3(BJ)": -0.04, "rev-vdW-DF2": 0.09, "RPBE": 0.13}, {"member": "Pb", "r²SCAN+rVV10": -0.08, "HSE06-D3(BJ)": -0.05, "rev-vdW-DF2": -0.09, "RPBE": -0.1, "ωB97M-V": -0.08}, {"member": "S", "note": "Its own record lists a doubt.", "r²SCAN+rVV10": -0.45, "HSE06-D3(BJ)": -0.57, "rev-vdW-DF2": -0.5, "RPBE": -0.7}, {"member": "Sb", "note": "The program warned of one of its states in HSE06-D3(BJ).", "r²SCAN+rVV10": 0.08, "HSE06-D3(BJ)": 0.1, "rev-vdW-DF2": 0.07, "RPBE": 0.07}, {"member": "Se", "note": "Its own record lists a doubt.", "r²SCAN+rVV10": -0.46, "HSE06-D3(BJ)": -0.54, "rev-vdW-DF2": -0.51, "RPBE": -0.67}, {"member": "Si", "r²SCAN+rVV10": -0.01, "HSE06-D3(BJ)": -0.02, "rev-vdW-DF2": -0.01, "RPBE": -0.01, "ωB97M-V": -0.01}, {"member": "Sn", "r²SCAN+rVV10": -0.05, "HSE06-D3(BJ)": -0.03, "rev-vdW-DF2": -0.06, "RPBE": -0.06, "ωB97M-V": -0.05}, {"member": "Te", "note": "Its own record lists a doubt.", "r²SCAN+rVV10": -0.98, "HSE06-D3(BJ)": -1.06, "rev-vdW-DF2": -0.93, "RPBE": -1.05}], "agreement": {"margin": 0.03, "all methods but RPBE": {"on_each_member's_sign": {"agree": 12, "disagree": 1, "too_close_to_tell": 3}, "on_each_pair's_order": {"agree": 92, "disagree": 0, "too_close_to_tell": 28}}, "all methods": {"on_each_member's_sign": {"agree": 11, "disagree": 1, "too_close_to_tell": 4}, "on_each_pair's_order": {"agree": 92, "disagree": 3, "too_close_to_tell": 25}}, "HSE06-D3(BJ) against r²SCAN+rVV10": {"on_each_member's_sign": {"agree": 12, "disagree": 0, "too_close_to_tell": 4}, "on_each_pair's_order": {"agree": 98, "disagree": 0, "too_close_to_tell": 22}, "mean_difference": -0.0175, "mean_absolute_difference_as_percent_of_the_mean_size": 18.6, "mean_absolute_difference_in_changes_between_members_as_percent_of_their_mean_size": 18.5}, "rev-vdW-DF2 against r²SCAN+rVV10": {"on_each_member's_sign": {"agree": 14, "disagree": 0, "too_close_to_tell": 2}, "on_each_pair's_order": {"agree": 98, "disagree": 0, "too_close_to_tell": 22}, "mean_difference": 0.0131, "mean_absolute_difference_as_percent_of_the_mean_size": 14.8, "mean_absolute_difference_in_changes_between_members_as_percent_of_their_mean_size": 16.0}, "ωB97M-V against r²SCAN+rVV10": {"on_each_member's_sign": {"agree": 3, "disagree": 0, "too_close_to_tell": 1}, "on_each_pair's_order": {"agree": 5, "disagree": 0, "too_close_to_tell": 1}, "mean_difference": -0.01, "mean_absolute_difference_as_percent_of_the_mean_size": 7.1, "mean_absolute_difference_in_changes_between_members_as_percent_of_their_mean_size": 9.5}, "RPBE against r²SCAN+rVV10": {"on_each_member's_sign": {"agree": 13, "disagree": 0, "too_close_to_tell": 3}, "on_each_pair's_order": {"agree": 99, "disagree": 3, "too_close_to_tell": 18}, "mean_difference": -0.0138, "mean_absolute_difference_as_percent_of_the_mean_size": 29.1, "mean_absolute_difference_in_changes_between_members_as_percent_of_their_mean_size": 34.3}}}, {"quantity": "the segregation energy from a deep layer to a bare top site, whose covering atom goes to the gas as half a molecule, in eV", "methods_and_checks": ["Plane-wave PAW DFT on slabs in the DFT code, with no zero-point terms. The structures were relaxed with r²SCAN+rVV10, and any other method is a single point on those. This sort of step missed our check against measurements. Against 6 measured segregation enthalpies on Si(001) and Ge(001), r²SCAN+rVV10 was off by 0.29 eV on average (53% of their mean size), and too low in 4. On the same structures the error was 0.30 eV (53%) in HSE06-D3(BJ), 0.26 eV (47%) in rev-vdW-DF2, 0.28 eV (51%) in RPBE. Of 9 differences over 0.3 eV between those cases, r²SCAN+rVV10 had the right sign in 8, and was off by 0.39 eV (72%) on average. The references are all one laboratory's, from growth that may not have reached equilibrium, and no compound was checked. RPBE has no dispersion term, so can put a state that dispersion binds, as it does a large adsorbed molecule, far too high. The methods' agreement is therefore also counted without it. "], "members": [{"member": "Al", "r²SCAN+rVV10": 0.2, "HSE06-D3(BJ)": 0.03, "rev-vdW-DF2": 0.27, "RPBE": 0.25}, {"member": "As", "r²SCAN+rVV10": -1.24, "HSE06-D3(BJ)": -1.28, "rev-vdW-DF2": -1.1, "RPBE": -1.21}, {"member": "B", "r²SCAN+rVV10": 0.32, "HSE06-D3(BJ)": 0.2, "rev-vdW-DF2": 0.44, "RPBE": 0.35}, {"member": "Bi", "note": "On a finer k-mesh, r²SCAN+rVV10 gives -1.62 eV.", "r²SCAN+rVV10": -1.7, "HSE06-D3(BJ)": -1.67, "rev-vdW-DF2": -1.59, "RPBE": -1.7}, {"member": "Ga", "r²SCAN+rVV10": 0.12, "HSE06-D3(BJ)": -0.07, "rev-vdW-DF2": 0.15, "RPBE": 0.07}, {"member": "In", "r²SCAN+rVV10": -0.2, "HSE06-D3(BJ)": -0.37, "rev-vdW-DF2": -0.16, "RPBE": -0.25}, {"member": "N", "r²SCAN+rVV10": -1.64, "HSE06-D3(BJ)": -1.84, "rev-vdW-DF2": -1.4, "RPBE": -1.58}, {"member": "P", "note": "The program warned of one of its states in HSE06-D3(BJ).", "r²SCAN+rVV10": -1.2, "HSE06-D3(BJ)": -1.3, "rev-vdW-DF2": -1.0, "RPBE": -1.13}, {"member": "S", "note": "Its own record lists a doubt. The program warned of one of its states in HSE06-D3(BJ).", "r²SCAN+rVV10": -1.21, "HSE06-D3(BJ)": -1.31, "rev-vdW-DF2": -1.0, "RPBE": -1.11}, {"member": "Sb", "note": "On a finer k-mesh, r²SCAN+rVV10 gives -1.35 eV. The program warned of one of its states in HSE06-D3(BJ).", "r²SCAN+rVV10": -1.47, "HSE06-D3(BJ)": -1.52, "rev-vdW-DF2": -1.22, "RPBE": -1.27}, {"member": "Se", "note": "Its own record lists a doubt.", "r²SCAN+rVV10": -1.24, "HSE06-D3(BJ)": -1.33, "rev-vdW-DF2": -1.08, "RPBE": -1.31}, {"member": "Te", "note": "Its own record lists a doubt.", "r²SCAN+rVV10": -1.75, "HSE06-D3(BJ)": -1.77, "rev-vdW-DF2": -1.53, "RPBE": -1.73}], "agreement": {"margin": 0.03, "all methods but RPBE": {"on_each_member's_sign": {"agree": 10, "disagree": 1, "too_close_to_tell": 1}, "on_each_pair's_order": {"agree": 57, "disagree": 3, "too_close_to_tell": 6}}, "all methods": {"on_each_member's_sign": {"agree": 10, "disagree": 1, "too_close_to_tell": 1}, "on_each_pair's_order": {"agree": 56, "disagree": 4, "too_close_to_tell": 6}}, "HSE06-D3(BJ) against r²SCAN+rVV10": {"on_each_member's_sign": {"agree": 10, "disagree": 1, "too_close_to_tell": 1}, "on_each_pair's_order": {"agree": 58, "disagree": 2, "too_close_to_tell": 6}, "mean_difference": -0.102, "mean_absolute_difference_as_percent_of_the_mean_size": 10.4, "mean_absolute_difference_in_changes_between_members_as_percent_of_their_mean_size": 9.6}, "rev-vdW-DF2 against r²SCAN+rVV10": {"on_each_member's_sign": {"agree": 12, "disagree": 0}, "on_each_pair's_order": {"agree": 61, "disagree": 1, "too_close_to_tell": 4}, "mean_difference": 0.149, "mean_absolute_difference_as_percent_of_the_mean_size": 14.6, "mean_absolute_difference_in_changes_between_members_as_percent_of_their_mean_size": 10.3}, "RPBE against r²SCAN+rVV10": {"on_each_member's_sign": {"agree": 12, "disagree": 0}, "on_each_pair's_order": {"agree": 60, "disagree": 1, "too_close_to_tell": 5}, "mean_difference": 0.0325, "mean_absolute_difference_as_percent_of_the_mean_size": 5.9, "mean_absolute_difference_in_changes_between_members_as_percent_of_their_mean_size": 9.5}}}]}